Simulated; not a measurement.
{"formula": "TaNi2Au", "space_group": "I-4m2", "property": "electric field gradients and quadrupole couplings", "method": {"name": "r²SCAN", "program": "our DFT code", "known_error": "These runs use our DFT code's usual PAW data, as the ground state did."}, "notes": ["The gradients are for atoms at rest. Vzz is the tensor's principal value of largest size. A coupling is the size of eQVzz/h, for the isotope's tabulated quadrupole moment Q (Stone, IAEA, INDC(NDS)-0833, 2021). A site's number counts its element's sites in the structure's order.", "Spin–orbit coupling is left out, which can move the gradients at and beside Ta and Au. In our tests it moved some heavy elements' by next to nothing, and Bi's in Bi₂Se₃ by over half.", "The gradients are those of the magnetic state, whose order, uneven filling of the orbitals or slight distortion can give a site a gradient or an asymmetry that the structure's symmetry forbids. Where it makes a site's atoms differ, the largest is given. An NQR line leaves out the hyperfine field of that order, which would split it."], "caution": "Some of these results are doubtful; see the notes after them.", "structure": {"cell": {"a": 3.694, "c": 8.052}, "sites": [["Ta", "2a", 0, 0, 0], ["Ni", "2b", 0, 0, 0.5], ["Ni", "2c", 0, 0.5, 0.25], ["Au", "2d", 0, 0.5, 0.75]], "relaxed_in": "r²SCAN", "starting_structure": "a calculated one from the Alexandria database"}, "values": {"sites": {"Ta": {"Vzz_1e21_V_per_m2": 7.69, "asymmetry": 0.0, "isotope": "181Ta", "quadrupole_coupling_size_MHz": 589, "highest_NQR_line_MHz": 126}, "Ni1": {"Vzz_1e21_V_per_m2": -0.51, "asymmetry": 0.0, "isotope": "61Ni", "quadrupole_coupling_size_MHz": 2.01, "highest_NQR_line_MHz": 1.0}, "Ni2": {"Vzz_1e21_V_per_m2": -1.68, "asymmetry": 0.0, "isotope": "61Ni", "quadrupole_coupling_size_MHz": 6.59, "highest_NQR_line_MHz": 3.29}, "Au": {"Vzz_1e21_V_per_m2": -8.74, "asymmetry": 0.0, "Vzz_axis": "along c", "isotope": "197Au", "quadrupole_coupling_size_MHz": 116, "highest_NQR_line_MHz": 57.8}}}, "ground_state": {"method": "r²SCAN", "program": "our DFT code", "energy_above_hull_meV_per_atom": 95, "magnetic_order": "ferromagnetic", "kind_of_order_is_decided_in_this_method": false}, "notes_on_the_results": {"notes": ["By Löwdin's projections in our DFT code, Au's d orbitals hold 9.47 electrons, and dxy + dx²−y² − (dxz + dyz)/2 − dz² is +0.03, with z along the axis of Vzz. These counts move charge from anions to cations, so they compare only between sites with like neighbours, and to about 0.03 electron. A positive imbalance makes Vzz more positive, but uneven p orbitals, which aren't counted, often outweigh it.", "The gradient at Au is less sure than the known error says. Those of linear gold(I) were 11 to 38% too small, and those of square-planar gold(III) up to 1.9 mm/s off, most of all where the measured one is near zero.", "The gradient at Ni1 and Ni2 is less sure than the known error says. In our repeats of gradients over 0.3 × 10²¹ V/m² that passed our other checks, our DFT code's and VASP's sizes differed by over a quarter at 17 of 48 sites of Ni, against 4% of the sites of most other elements.", "At Ta, Ni1 and Ni2, a coarser mesh of k-points may change the gradient by up to a quarter, or by 0.04 × 10²¹ V/m² where it is small.", "The remaining notes are on the crystal's structure and ground state.", "The magnetic order is undecided, since the lowest states are too close to rank with confidence. DFT often gives a metal weak moments that the real one lacks, so this one's may not be real."]}, "run_times": {"this_property": ["Our DFT code, r²SCAN single point with electric field gradients (4 atoms, 18,000 k-points, spin-polarised): 85 s on 16 vCPUs (Intel Xeon).", "Our DFT code, r²SCAN single point with electric field gradients on a coarser k-mesh as a check (4 atoms, 7,776 k-points, spin-polarised): 1.9 min on 4 vCPUs (Intel Xeon).", "Our DFT code, r²SCAN single point (4 atoms, 3,888 k-points, spin-polarised): 2.8 min on 4 vCPUs (AMD EPYC).", "Together these used 41 vCPU-minutes."]}}